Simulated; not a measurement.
{"formula": "HfP2O7", "space_group": "Pnnm", "property": "elastic stiffness", "method": {"name": "r²SCAN, from the stresses under small strains with the atoms relaxed, at 0 K", "program": "dft", "known_error": "In our tests of r²SCAN on semiconductors and insulators without moments, the bulk modulus was typically 6% from the measured one (167 crystals), and the shear modulus 4%, mostly too high (57)."}, "notes": ["The values leave out spin–orbit coupling.", "The remaining notes are on the crystal's structure and ground state.", "The gap in r²SCAN is typically 20 to 30% too narrow, by our tests."], "caution": "Some of these results are doubtful; see the notes after them.", "values": {"bulk_modulus_GPa": null, "shear_modulus_GPa": null, "young_modulus_GPa": null, "poisson_ratio": null, "elastically_stable": null, "elastic_constants_GPa": null, "density_g_per_cm3": 3.78}, "measured": ["Measured on HfP2O7 (Pa-3): density 4.278 g/cm³ (X-ray)."], "structure": {"cell": {"a": 6.773, "b": 8.443, "c": 5.412}, "sites": [["Hf", "2a", 0, 0, 0], ["P", "4g", 0.1895, 0.3927, 0], ["O", "2c", 0, 0.5, 0], ["O", "4g", 0.1194, 0.223, 0], ["O", "8h", 0.1971, 0.9326, 0.268]], "relaxed_in": "r²SCAN", "starting_structure": "a guess, made by putting other elements into another crystal's structure, and relaxing or resizing it with learned potentials"}, "ground_state": {"method": "r²SCAN", "program": "dft", "energy_above_hull_meV_per_atom": 20, "magnetic_order": "none"}, "notes_on_the_results": {"notes": ["A strain of about 1% moves atoms by up to 0.23 Å, too far for the stresses to be taken as linear in it, so there are no reliable elastic constants. The crystal is very soft along that motion, or unstable. Atoms of the site O3, counting that element's sites in the structure's order, move furthest, one of them roughly along [1−11], under the strain ε₁ = −1%, ε₄ = −1.5% (x along a and y in the plane of a and b).", "A linear fit to the stresses all the same gives, in GPa, C₁₁ = 125, C₁₂ = 45.9, C₁₃ = 85.0, C₂₂ = 234, C₂₃ = 71.9, C₃₃ = 227, C₄₄ = 20.1, C₅₅ = 12.8, C₆₆ = 70.9 (atoms relaxed under strains of about 1%, x along a and y in the plane of a and b). Hill's mean of those gives a bulk modulus of 105 GPa and a shear modulus of 37.1 GPa. These numbers may be far off, and don't count as results.", "The remaining notes are on the crystal's structure and ground state.", "The crystal lies 20 meV per atom above another structure of this formula, one from the Materials Project in space group P2_1/c."]}, "run_times": {"this_property": ["r²SCAN relaxation in a fixed cell for the elastic constants, 6 runs (20 atoms, 72 k-points): from 13 s (5 steps) to 49 s (6 steps) on 16 vCPUs (Intel Xeon), summing to 3.0 min."]}}